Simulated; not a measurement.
{"what": "the Ga 2p XPS line, atom by atom", "series": ["the Ga 2p line in this stack, by the atom's bonds and depth, with typical atoms of the commonest and the most unlike bondings", "the Ga 2p line of Ga in each bonding at an interface, from that of the GaP there, by the stack"], "stack": "GaP on Si(001)", "model": "The clean cell has 192 atoms and is 10.9 × 10.9 Å in the plane. It repeats 16 Å of Si and 16 Å of GaP, with no vacuum. The cell is a coherent (001) superlattice of 16 Å of Si and 16 Å of GaP, with Si's r²SCAN lattice constant in the plane (a = 5.444 Å). The GaP is compressed by 0.1%. Each interface has a plane that is half Ga and half Si, whose Ga–Si and Si–P bonds balance, so that it has no charge. In r²SCAN a filled band of the interfaces reaches 0.06 eV into Si's gap. By symmetry it has no field, so any slope in its layers comes from the lone k-point. It was built from the ideal lattices, and r²SCAN relaxed its atoms and its period.", "method": "XPS binding energies by ΔSCF in VASP 6.6.1, with plane waves to 420 eV and PAW potentials, in the screened hybrid HSE06, the meta-GGA r²SCAN and the GGA PBEsol, each self-consistent. A binding energy is the total energy with one core electron taken from one atom, less the ground state's, with the atoms held. The valence electrons relax about the hole. The hole is spherical and has no spin, and the other core electrons are frozen, so there are no multiplets, spin–orbit splittings, satellites or widths. The structures were relaxed beforehand in our DFT code's HSE06. The runs have the one k-point (¼, ¼, ¼). The electron leaves the cell, and the hole's periodic images are removed by this study's own solution of Komsa and Pasquarello's model, with the layers' calculated optical permittivities. That leaves a lone hole at its nearest interface, with the thick layer on each side going on for ever, and with any layer of under 8.5 Å between them as it is. No layer has free carriers. The PAW files are Ga_d, P_GW and Si_GW. VASP's warning from BRMIX comes once, as a charged cell's run starts from neutral atoms' densities, and is harmless there. Where mixing didn't settle, a run went on by direct minimisation, and any error from FEXCP is that first try's.", "known_errors": "Against measurements, this study's HSE06 values (r²SCAN's at metals) were off on average by 0.32 eV (28.4%) in 55 shifts of atoms at interfaces or defects (with the right sign in 50 of the 51 of 0.3 eV or more), 0.33 eV (12.1%) in 16 shifts between layers (with the right sign in 16 of the 16 of 0.3 eV or more) and 0.42 eV (42% of a typical shift of 1 eV) in 38 lines counted from another element's or from a metal's Fermi level. Our marks are 25% with nine right signs in ten for each of the first two groups, and 0.5 eV for the third. By those, the first misses. Without GeO₂'s values, whose miss led us to change Ge's PAW file, the first group was 0.29 eV (26.6%) off, and the first misses. 49 more measured values have no calculated one. A measured peak's assignment to a bonding is itself often inferred, and some were measured on another shell, as Ga's and Ge's 3d. Of the shifts in the first two groups, Ga's 6 were 0.39 eV (55%) off, too small. As a test of the frozen core, HSE06's shifts between gas molecules were set against all-electron ΔSCF in PySCF: Ga 2p was, on average over 2 shifts, 0.08 eV (5%) too large. In r²SCAN, a cell of twice the area moved six shifts in three clean stacks by up to 0.04 eV (4% of a shift of 1 eV), and a 4 × 4 mesh of k-points by up to 0.01. A shift between two layers includes this model's interface dipole. Its error can only be judged from the band offsets, which have the functional's own error too. In our DFT code's HSE06 its barrier for holes from Si into GaP, as a mean over its interfaces, is 0.30 eV (28%) under the median of 3 laboratories' measurements.", "conventions": "A shift is positive where the binding energy is higher, and counts from a layer's mean line in the clean stack: Ga 2p from that of the GaP. A mean line is that of the layer's regular inner atoms, with their mean initial state and the mean screening of up to three of them. A shift's initial-state part is that of the core's Kohn–Sham level in the ground state, and its final-state part is the rest, which comes from how the hole is screened. Each binding energy is calculated as a difference from the same line in a gas. A shift uses no measured value. The valence edge of Si is its bulk's, at the layer's middle in the clean stack, in each functional's own bands, and a crystal's includes spin–orbit coupling. Its distance from this cell's last filled level is our DFT code's, with r²SCAN's for PBEsol. A measurement from the Fermi level is higher by that level's height over the edge. An IAO charge is an atom's charge in our DFT code's intrinsic atomic orbitals, in HSE06, without the hole. Atoms keep their numbers in the clean stack. A depth counts from the plane that divides two layers, which an interface's own atoms can lie on either side of. Interface 1 is the (001) interface of Si under GaP. Interface 2 is the (001) interface of GaP under Si.", "mean_lines": [{"line": "Ga 2p", "layer": "GaP", "inner_atoms": 24, "of_which_a_hole_counts_in_the_mean": 1, "shift_eV": "the zero", "Ga 2p binding energy from the valence edge of Si, less that of gaseous GaCl₃ from the vacuum, eV": {"HSE06": -9.28, "r²SCAN": -9.02, "PBEsol": -8.81}, "standard_deviation_of_their_initial_state_shifts_in_PBEsol_eV": 0.02, "slope_of_the_layer's_initial_state_shifts_along_z_in_PBEsol_eV_per_nm": 0.02, "part of the line that is screening by the other layers, in the continuum model, eV": -0.01}], "atoms_with_a_hole": [{"atom": "Ga101", "place": "at interface 1", "bonds_angstrom": {"Si93": 2.363, "Si89": 2.363, "P109": 2.413, "P105": 2.414}, "iao_charge": -0.06, "Ga 2p shift, eV": {"HSE06": -0.75, "r²SCAN": -0.71, "PBEsol": -0.63}, "parts_of_PBEsol's_shift_eV": {"initial_state": -0.45, "final_state": -0.18}}, {"atom": "Ga152", "place": "8.2 Å into the GaP from interface 2", "bonds_angstrom": {"P155": 2.362, "P160": 2.362, "P143": 2.362, "P140": 2.362}, "iao_charge": 0.13, "Ga 2p shift, eV": {"HSE06": 0.0, "r²SCAN": 0.0, "PBEsol": 0.0}, "parts_of_PBEsol's_shift_eV": {"initial_state": 0.0, "final_state": 0.0}}, {"atom": "Ga177", "place": "2.7 Å into the GaP from interface 2", "bonds_angstrom": {"P169": 2.362, "P175": 2.362, "P191": 2.364, "P185": 2.364}, "iao_charge": 0.12, "Ga 2p shift, eV": {"HSE06": -0.03, "r²SCAN": -0.02, "PBEsol": -0.02}, "parts_of_PBEsol's_shift_eV": {"initial_state": 0.01, "final_state": -0.03}}], "agreement_of_the_functionals_on_those_shifts": {"margin": 0.1, "all methods": {"on_each_atom's_sign": {"agree": 1, "disagree": 0, "too_close_to_tell": 2}, "on_each_pair's_order": {"agree": 2, "disagree": 0, "too_close_to_tell": 1}}, "r²SCAN against HSE06": {"on_each_atom's_sign": {"agree": 1, "disagree": 0, "too_close_to_tell": 2}, "on_each_pair's_order": {"agree": 2, "disagree": 0, "too_close_to_tell": 1}, "mean_difference": 0.0167, "mean_absolute_difference_as_percent_of_the_mean_size": 6.4, "mean_absolute_difference_in_changes_between_atoms_as_percent_of_their_mean_size": 5.3}, "PBEsol against HSE06": {"on_each_atom's_sign": {"agree": 1, "disagree": 0, "too_close_to_tell": 2}, "on_each_pair's_order": {"agree": 2, "disagree": 0, "too_close_to_tell": 1}, "mean_difference": 0.0433, "mean_absolute_difference_as_percent_of_the_mean_size": 16.7, "mean_absolute_difference_in_changes_between_atoms_as_percent_of_their_mean_size": 16.0}}, "PBEsol's initial-state shifts of all the Ga atoms, with no hole": [{"layer": "GaP", "bonded_to": "four P", "atoms": 40, "mean_eV": 0.0, "range_eV": [-0.03, 0.03]}, {"layer": "GaP", "bonded_to": "two P and two Si", "atoms": 8, "mean_eV": -0.43, "range_eV": [-0.45, -0.41]}], "median minutes for one hole on 32 CPUs, with each functional starting from the last one's orbitals": {"PBEsol": 4.1, "r²SCAN": 7.0, "HSE06": 32.3}, "run_times": ["single points of the ground state in VASP, in PBEsol, then r²SCAN, then HSE06 (192 atoms): 2,430 s on 32 vCPUs (AMD EPYC).", "single points with a core hole in VASP, in PBEsol, then r²SCAN, then HSE06, 3 runs (192 atoms): 2,363 to 2,957 s each on 32 vCPUs (AMD EPYC)."]}